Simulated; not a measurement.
{"formula": "ScO2", "space_group": "C2/m", "property": "dielectric response", "method": {"name": "r²SCAN perturbation theory, at 0 K", "program": "dft", "known_error": "In our tests against measurements, in r²SCAN, electronic permittivities under 5, in transition metals' compounds, were typically 10% off (4 crystals), and static ones under 20 were 4% off (85, mostly measured at room temperature)."}, "notes": ["The indices and the reflectance, at normal incidence, hold well below the gap and above the vibrations, and the polarisability is by Clausius and Mossotti's relation. A single permittivity is a mean over directions, and the single index and the reflectance follow from the mean electronic permittivity. The principal indices are listed lowest first, and the birefringence is their spread.", "Tensors have x along a and y in the plane of a and b, and a Born tensor is that of the atom at its site's listed position, with a row for each direction of the field. An element's sites are numbered in the structure's order.", "The listed frequencies are harmonic, at Γ and transverse, with each degenerate set given once. Stability away from Γ wasn't calculated.", "The remaining notes are on the crystal's structure and ground state.", "The gap in r²SCAN is typically 20 to 30% too narrow, by our tests."], "caution": "Some of these results are doubtful; see the notes after them.", "values": {"static_permittivity": 12.6, "electronic_permittivity": 4.47, "ionic_permittivity": 8.14, "refractive_index": 2.12, "principal_refractive_indices": [2.043, 2.063, 2.235], "birefringence": 0.192, "reflectance_below_the_gap": 0.128, "electronic_polarisability_Å3_per_formula_unit": 4.05, "static_permittivity_tensor": [[13.0, 0, -0.8], [0, 12.3, 0], [-0.8, 0, 12.5]], "electronic_permittivity_tensor": [[4.88, 0, -0.27], [0, 4.17, 0], [-0.27, 0, 4.37]], "born_charges_e": [{"site": "Sc", "mean": 3.68, "tensor": [[3.75, 0, -0.04], [0, 3.62, 0], [0.02, 0, 3.68]]}, {"site": "O1", "mean": -2.39, "tensor": [[-2.71, 0, 0.13], [0, -2.28, 0], [0.13, 0, -2.18]]}, {"site": "O2", "mean": -1.3, "tensor": [[-1.04, 0, -0.09], [0, -1.34, 0], [-0.15, 0, -1.51]]}], "infrared_active_frequencies_cm-1": [326, 332, 362, 408, 445, 513], "permittivity_that_each_adds": [1.22, 1.06, 2.58, 1.5, 1.56, 0.22], "other_optical_frequencies_cm-1": [198, 223, 389, 426, 428, 437, 506, 517, 963], "highest_polar_longitudinal_frequency_cm-1": 672}, "structure": {"cell": {"a": 6.569, "b": 3.368, "c": 5.746, "beta": 95.8}, "sites": [["Sc", "4i", 0.1784, 0, 0.2254], ["O", "4i", 0.1426, 0, 0.8536], ["O", "4i", 0.4012, 0, 0.5452]], "relaxed_in": "r²SCAN", "starting_structure": "a calculated one from the Open Quantum Materials Database"}, "ground_state": {"method": "r²SCAN", "program": "dft", "energy_above_hull_meV_per_atom": 77, "magnetic_order": "none"}, "notes_on_the_results": {"notes": ["The k-mesh may be coarse for the vibrations. It wasn't refined further, since a small error in their forces would change the static permittivity by under 4%.", "Of the 8.14 that the ions add to the mean permittivity, 2.58 comes from the vibration at 362 cm⁻¹ (kinetic energy 62% O and 38% Sc), 1.57 from that at 445 cm⁻¹ (82% O and 18% Sc) and 1.50 from that at 408 cm⁻¹ (81% O and 19% Sc). The lowest vibration that adds 0.1 or more is at 326 cm⁻¹ (78% O and 22% Sc), and adds 1.22. The polar vibrations' mean frequency, weighted by what each adds and taken over inverse squares, is 373 cm⁻¹.", "The lowest optical vibration's kinetic energy is 86% Sc and 14% O, and the highest one's 100% O.", "The structure's symmetry forbids piezoelectricity."]}, "run_times": {"this_property": ["r²SCAN DFPT Γ-point phonons, permittivity and Born charges with their ground state (6 atoms, 160 k-points, further k-points of its own for the field's response): 13 s on 4 vCPUs (Intel Xeon 6975P-C)."]}}